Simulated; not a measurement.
{"subject": "A step of wet etching: the Ge–Si bond of Ge(SiH₃)₂F–SiH₃, attacked in water by HO₂⁻, as an oxidant, with 3 further water molecules", "context": "The cluster is a free molecule that stands for one site of SiGe, with no lattice to hold it. The etchant is met in the SC-1 clean. Clusters and etchants are crossed systematically, so this needn't be a workable etch, and one step's rate isn't a film's etch rate.", "cluster_smiles": "[F][Ge:1]([SiH3])([SiH3])[SiH3:2]", "etchant_smiles": "[O-:3][OH:4]", "numbered_atoms": "1 is the centre, 2 leaves it, and 3 or an atom like it attacks, and parts from 4. Protons on N, O, S and halogens are free to move, so the names are of the starting forms.", "total_charge": -1, "method": {"search": "A learned potential (OrbMol-v2), with a correction for the solvent that we fitted to DFT, searched at random for the complexes, intermediates and saddles, with protons passing directly or by way of the other molecules. It kept only paths on which the named etchant breaks the named bond, though a water may bind the centre too, and which leave the cluster's other bonds whole. So an attack by another of the molecules, on another bond or on a capping group may be faster. Most of that search ran on a quicker network that we taught to copy the potential, which then refined the lowest. A further search sought only a 1,2-shift, in which the oxidant's O binds one end of the bond, and the other end moves on to it as the oxidant splits. All structures are closed shells, so no path by way of radicals, or of the solid's own electrons and holes, was searched.", "structures_and_vibrations": "B3LYP-D4 in PySCF, in a C-PCM continuum of water with SMD's radii (but at least 2 Å for metals), then converged the lowest candidates, followed each saddle downhill to both its ends by relaxations in short steps, and gave the vibrations, by differences of its forces. Its basis is def2-SVP on H to F, and def2-TZVP on heavier atoms without the main groups' f functions, with diffuse functions on N, chalcogens and halogens. Every structure, vibration and energy here is from DFT or beyond. ", "energies": "Final energies are single points by PySCF, in the def2-TZVPD basis with density fitting, in SMD's continuum of water at 25 °C, with SMD18's radii for Br and I and at least 2 Å for each metal. Elements past Kr have def2's scalar-relativistic core potentials, and there is no other relativity, no spin–orbit coupling and no counterpoise correction. The second continuum is C-PCM, with 1.2 times the van der Waals radii (1.32 Å for H, and at least 2.4 Å for metals) and no surface tensions. The values in a vacuum are on the same structures. There most ions with two or more negative charges don't bind their last electrons, which only the basis holds in. CCSD(T) is a composite estimate of its basis limit in a vacuum, with ωB97M-V's solvation energy added: Hartree–Fock in quadruple zeta, MP2's correlation extrapolated from triple and quadruple zeta (both by PySCF), and Psi4's DLPNO-CCSD(T) less its local MP2 in triple zeta, with its normal cut-offs, but for a tight one on pairs and looser ones on triples. The bases are jun-cc-pV(n+d)Z for H, B to F and Al to Cl, cc-pwCVnZ for the d block, and aug-cc-pwCVnZ less its highest diffuse shell for the heavier p block, with core potentials from Cu on. The d block's outer cores and the heavier p block's d shells are correlated, and other cores are frozen. On 14 small reactions of ours, the local approximation was 0.014 eV (0.6% of their mean size) from canonical CCSD(T) on average, and at most 0.04 eV (3%), and bound every complex a little too weakly.", "charges_and_bond_orders": "Charges, Wiberg's bond orders (both in intrinsic atomic orbitals) and frontier levels are ωB97M-V's in SMD. Atoms are numbered by their lines in that point's own structure, and angles are in degrees.", "free_energies": "A free energy adds to each method's energy the zero-point and thermal terms of a rigid rotor and harmonic oscillator, with Grimme's free-rotor entropy for soft modes, at 1 mol/L. Each state is the lowest arrangement that was found for it, with no symmetry number or entropy of conformers, so values are for one bond. Changes of conformer and of hydrogen bonds, the moves of protons away from an intermediate's centre or within the reactants' and products' complexes, and a metal's uptake of water are all taken to be fast.", "barriers_and_rates": "The barrier is the largest rise in free energy along the path, from the separate reactants, their complex, or any intermediate that is reached before that rise's top. B3LYP-D4, with estimated thermal terms, judges which minima off the path are so reached. But where such a minimum seemed deep enough to raise the barrier, and its way in lay within about 30 kJ/mol of that top, ωB97M-V at 25 °C settles it for all methods. Every method's barrier is along the path that is lowest by ωB97M-V, which needn't be its own lowest. Rates are Eyring's, with no tunnelling or recrossing. The continuum is that of pure water at 25 °C at every temperature, which is a rough stand-in for a hot or concentrated bath, and its own entropy is counted in the energy. Bringing molecules together costs a gas's entropy here, so a barrier from the separate reactants probably grows too fast with temperature, by roughly 15 kJ/mol in 100 K, and these rates give no reliable activation energy."}, "known_errors": "These calculations missed their check against measurements, in every method. On 31 measured rates of molecules in water, ωB97M-V's barriers are 13 kJ/mol (17%) off on average, which is over a hundredfold in rate. It orders 49 of 53 clearly different pairs of molecules' rates rightly, but its differences are about as far off as the measured ones are large. Against 19 etch rates of Si, Ge and their compounds, each taken as one site's barrier, it's 27 kJ/mol (30%) off, and orders only 16 of 21 clear pairs rightly, so it doesn't predict selectivities. Its 22 activation energies are 30 kJ/mol (51%) too low on average. No molecule tested an oxidation, fluoride's attack on Si, or any bond of Si or Ge but Si–O, and nothing tested HfO₂, ZrO₂, a low-k film or any III–V compound but AlN. For bonds of Ge, ωB97M-V rightly makes SiGe slower than Si in TMAH, but with a barrier 40 kJ/mol (46%) too high. That of Ge in H₂O₂ is 57 (83%) too high, which wrongly makes it slower than Si there, though it really etches far faster. In our oxidations by peroxides, ωB97M-V is on average 14 kJ/mol (about 12% of the barrier) above CCSD(T) at 100 highest saddles whose O–O is over 1.7 Å, by up to 49, but on average level with it at 292 shorter ones. So a barrier with a long O–O is probably too high, and its choice between two mechanisms with unlike O–O lengths is unreliable. The products' complex is the lowest oxidised form that was found, which may lie further steps beyond the last saddle. In our own tests, three new searches in place of the one, with an earlier and less thorough way of following them up, moved 102 barriers by 4 kJ/mol (6%) on average, 13 of them by over 10, and by at most 26. Converging and vibrating the structures again in a triple-zeta basis on every atom moved 21 smaller cases' barriers by 1.2 kJ/mol (1.4%) on average, and by at most 4. The forces leave out the grid's response. Adding it, on a finer grid, moved 34 structures' free energies by 0.3 kJ/mol on average (0.4% of a typical barrier), and by at most 3.", "separate_reactants": {"about": "The zero of every level is the cluster alone at 1 mol/L, and the etchant together with its waters at 1 mol/L, each in the continuum. The etchant's waters are arranged as in a further search, for forms with fewer hydrogen bonds, whose softer vibrations lower the free energy. ", "cluster": {"centre": "Ge2", "centre's_charge": 0.37, "centre's_neighbours": [{"atoms": "Ge2–Si5", "group": "SiH₃, which leaves", "length_ang": 2.404, "bond_order": 0.96, "charge": 0.45}, {"atoms": "Ge2–F1", "group": "F", "length_ang": 1.836, "bond_order": 0.57, "charge": -0.61, "hydrogen_bonds_accepted": 0, "angle_from_the_leaving_atom": 103}, {"atoms": "Ge2–Si3", "group": "SiH₃", "length_ang": 2.404, "bond_order": 0.96, "charge": 0.44, "angle_from_the_leaving_atom": 115}, {"atoms": "Ge2–Si4", "group": "SiH₃", "length_ang": 2.403, "bond_order": 0.96, "charge": 0.45, "angle_from_the_leaving_atom": 116}], "highest_filled_eV": -9.621, "lowest_empty_eV": 0.574}, "etchant_with_its_waters": {"molecules": "HO₂⁻ + 3 H₂O", "highest_filled_eV": -8.871, "imaginary_modes_counted_as_real_per_cm": ["54i"]}}, "mechanism": "oxidation in several steps", "lowest_path_found": [{"point": "the reactants' complex", "molecules": "GeSi₃H₉F + HO₂⁻ + 3 H₂O", "free_energy_at_25_C_kJ_per_mol": {"ωB97M-V": 21.1, "PBE0-D3(BJ)": 25.9, "r²SCAN-D4": 21.6, "LC-ωPBE-D3(BJ)": 24.4, "ωB97M-V in C-PCM": 19.7}, "energy_without_thermal_terms_by_ωB97M-V_kJ_per_mol": -42.9, "centre": "Ge2", "centre's_charge": 0.36, "centre's_neighbours": [{"atoms": "Ge2–Si5", "group": "SiH₃, which leaves", "length_ang": 2.394, "bond_order": 0.97, "charge": 0.45}, {"atoms": "Ge2–F1", "group": "F", "length_ang": 1.885, "bond_order": 0.49, "charge": -0.66, "hydrogen_bonds_accepted": 0, "angle_from_the_leaving_atom": 100}, {"atoms": "Ge2–Si3", "group": "SiH₃", "length_ang": 2.398, "bond_order": 0.97, "charge": 0.44, "angle_from_the_leaving_atom": 119}, {"atoms": "Ge2–Si4", "group": "SiH₃", "length_ang": 2.393, "bond_order": 0.97, "charge": 0.45, "angle_from_the_leaving_atom": 118}]}, {"point": "held point 1", "what": "No lower saddle was found for this part, in which Si5–O6 forms. In its place this is the structure relaxed with Ge2–O6 held apart, from which DFT falls to this part's other end when it's let go. But that descent doesn't close the held bond, and stops with those atoms still 2.95 Å apart.", "force_left_on_that_bond_eV_per_ang": 0.06, "free_energy_at_25_C_kJ_per_mol": {"ωB97M-V": 32.3, "PBE0-D3(BJ)": 39.7, "r²SCAN-D4": 31.8, "LC-ωPBE-D3(BJ)": 39.8, "ωB97M-V in C-PCM": 28.8}, "energy_without_thermal_terms_by_ωB97M-V_kJ_per_mol": -39.5, "centre": "Ge2", "centre's_charge": 0.36, "centre's_neighbours": [{"atoms": "Ge2–Si5", "group": "SiH₃, which leaves", "length_ang": 2.402, "bond_order": 0.96, "charge": 0.45}, {"atoms": "Ge2–F1", "group": "F", "length_ang": 1.879, "bond_order": 0.5, "charge": -0.65, "hydrogen_bonds_accepted": 0, "angle_from_the_leaving_atom": 98}, {"atoms": "Ge2–Si3", "group": "SiH₃", "length_ang": 2.398, "bond_order": 0.97, "charge": 0.44, "angle_from_the_leaving_atom": 116}, {"atoms": "Ge2–Si4", "group": "SiH₃", "length_ang": 2.391, "bond_order": 0.96, "charge": 0.46, "angle_from_the_leaving_atom": 118}, {"atoms": "Ge2–O6", "group": "O(O)", "length_ang": 3.458, "bond_order": 0, "charge": -0.59, "hydrogen_bonds_accepted": 2, "angle_from_the_leaving_atom": 62}], "other_imaginary_modes_counted_as_real_per_cm": ["18i"]}, {"point": "intermediate 1", "what": "an intermediate with the bond whole", "molecules": "GeSi₃H₁₀O₂F⁻ + 3 H₂O", "free_energy_at_25_C_kJ_per_mol": {"ωB97M-V": 1.9, "PBE0-D3(BJ)": 4.4, "r²SCAN-D4": 1.9, "LC-ωPBE-D3(BJ)": 21.7, "ωB97M-V in C-PCM": -11.3}, "energy_without_thermal_terms_by_ωB97M-V_kJ_per_mol": -66.9, "centre": "Ge2", "centre's_charge": 0.19, "centre's_neighbours": [{"atoms": "Ge2–Si5", "group": "SiH₃(O), which leaves", "length_ang": 2.76, "bond_order": 0.51, "charge": 0.8}, {"atoms": "Ge2–F1", "group": "F", "length_ang": 1.898, "bond_order": 0.52, "charge": -0.65, "hydrogen_bonds_accepted": 0, "angle_from_the_leaving_atom": 111}, {"atoms": "Ge2–Si3", "group": "SiH₃", "length_ang": 2.44, "bond_order": 0.97, "charge": 0.35, "angle_from_the_leaving_atom": 124}, {"atoms": "Ge2–Si4", "group": "SiH₃", "length_ang": 2.44, "bond_order": 0.97, "charge": 0.35, "angle_from_the_leaving_atom": 123}], "imaginary_modes_counted_as_real_per_cm": ["14i"]}, {"point": "saddle 1", "what": "Between the two ends of its descents, Ge2–Si5 breaks.", "unstable_mode_per_cm": "127i", "that_mode_mostly_changes": ["Ge2–Si5"], "free_energy_at_25_C_kJ_per_mol": {"ωB97M-V": 24.9, "PBE0-D3(BJ)": 25.8, "r²SCAN-D4": 11.8, "LC-ωPBE-D3(BJ)": 47.3, "ωB97M-V in C-PCM": 16.3}, "energy_without_thermal_terms_by_ωB97M-V_kJ_per_mol": -53.6, "centre": "Ge2", "centre's_charge": 0.23, "centre's_neighbours": [{"atoms": "Ge2–Si5", "group": "SiH₃(O), which leaves", "length_ang": 2.547, "bond_order": 0.65, "charge": 0.74}, {"atoms": "Ge2–F1", "group": "F", "length_ang": 1.894, "bond_order": 0.5, "charge": -0.6, "hydrogen_bonds_accepted": 1, "angle_from_the_leaving_atom": 122}, {"atoms": "Ge2–Si3", "group": "SiH₃", "length_ang": 2.426, "bond_order": 0.97, "charge": 0.39, "angle_from_the_leaving_atom": 110}, {"atoms": "Ge2–Si4", "group": "SiH₃", "length_ang": 2.421, "bond_order": 0.98, "charge": 0.39, "angle_from_the_leaving_atom": 120}], "other_changing_bonds": [{"atoms": "Si5–O6", "length_ang": 1.773, "bond_order": 0.51}]}, {"point": "intermediate 2", "what": "an intermediate with the bond broken and nothing in its place", "molecules": "GeSi₂H₆F⁻ + SiH₄O₂ + 3 H₂O", "free_energy_at_25_C_kJ_per_mol": {"ωB97M-V": -5.5, "PBE0-D3(BJ)": 6.1, "r²SCAN-D4": 0.3, "LC-ωPBE-D3(BJ)": 26.8, "ωB97M-V in C-PCM": -15.9}, "energy_without_thermal_terms_by_ωB97M-V_kJ_per_mol": -83.2, "centre": "Ge2", "centre's_charge": -0.02, "centre's_neighbours": [{"atoms": "Ge2–Si5", "group": "SiH₃(O), which leaves", "length_ang": 4.399, "bond_order": 0, "charge": 1.01}, {"atoms": "Ge2–F1", "group": "F", "length_ang": 1.952, "bond_order": 0.48, "charge": -0.62, "hydrogen_bonds_accepted": 1, "angle_from_the_leaving_atom": 72}, {"atoms": "Ge2–Si3", "group": "SiH₃", "length_ang": 2.455, "bond_order": 1.0, "charge": 0.35, "angle_from_the_leaving_atom": 111}, {"atoms": "Ge2–Si4", "group": "SiH₃", "length_ang": 2.459, "bond_order": 0.99, "charge": 0.33, "angle_from_the_leaving_atom": 152}]}, {"point": "saddle 2", "what": "Between the two ends of its descents, Ge2–O7 forms and O6–O7 breaks.", "unstable_mode_per_cm": "406i", "that_mode_mostly_changes": ["O6–O7", "Ge2–O7"], "free_energy_at_25_C_kJ_per_mol": {"ωB97M-V": 29.3, "PBE0-D3(BJ)": 34.4, "r²SCAN-D4": 5.2, "LC-ωPBE-D3(BJ)": 72.8, "ωB97M-V in C-PCM": 17.7}, "energy_without_thermal_terms_by_ωB97M-V_kJ_per_mol": -33.0, "centre": "Ge2", "centre's_charge": 0.04, "centre's_neighbours": [{"atoms": "Ge2–Si5", "group": "SiH₃(O), which leaves", "length_ang": 4.696, "bond_order": 0, "charge": 1.02}, {"atoms": "Ge2–F1", "group": "F", "length_ang": 1.955, "bond_order": 0.47, "charge": -0.62, "hydrogen_bonds_accepted": 1, "angle_from_the_leaving_atom": 141}, {"atoms": "Ge2–Si3", "group": "SiH₃", "length_ang": 2.449, "bond_order": 0.99, "charge": 0.32, "angle_from_the_leaving_atom": 69}, {"atoms": "Ge2–Si4", "group": "SiH₃", "length_ang": 2.456, "bond_order": 0.98, "charge": 0.33, "angle_from_the_leaving_atom": 119}, {"atoms": "Ge2–O7", "group": "OH(O)", "length_ang": 2.663, "bond_order": 0.15, "charge": -0.4, "hydrogen_bonds_accepted": 1, "angle_from_the_leaving_atom": 25}], "other_changing_bonds": [{"atoms": "O6–O7", "length_ang": 1.608, "bond_order": 0.86}]}, {"point": "the products' complex", "molecules": "GeSi₃H₁₀O₂F⁻ + 3 H₂O", "free_energy_at_25_C_kJ_per_mol": {"ωB97M-V": -447.5, "PBE0-D3(BJ)": -418.6, "r²SCAN-D4": -437.5, "LC-ωPBE-D3(BJ)": -434.5, "ωB97M-V in C-PCM": -455.3}, "energy_without_thermal_terms_by_ωB97M-V_kJ_per_mol": -529.0, "centre": "Ge2", "centre's_charge": 0.87, "centre's_neighbours": [{"atoms": "Ge2–Si5", "group": "SiH₃(O), which leaves", "length_ang": 3.191, "bond_order": 0, "charge": 1.0}, {"atoms": "Ge2–F1", "group": "F", "length_ang": 2.155, "bond_order": 0.26, "charge": -0.69, "hydrogen_bonds_accepted": 1}, {"atoms": "Ge2–Si3", "group": "SiH₃", "length_ang": 2.39, "bond_order": 0.94, "charge": 0.42}, {"atoms": "Ge2–Si4", "group": "SiH₃", "length_ang": 2.392, "bond_order": 0.93, "charge": 0.41}, {"atoms": "Ge2–O6", "group": "O(Si)", "length_ang": 1.933, "bond_order": 0.54, "charge": -1.01, "hydrogen_bonds_accepted": 1}, {"atoms": "Ge2–O9", "group": "OH", "length_ang": 1.843, "bond_order": 0.7, "charge": -0.84, "hydrogen_bonds_accepted": 1}], "imaginary_modes_counted_as_real_per_cm": ["10i"]}], "barrier": {"at_25_C_kJ_per_mol": {"ωB97M-V": 39.7, "PBE0-D3(BJ)": 39.7, "r²SCAN-D4": 31.8, "LC-ωPBE-D3(BJ)": 76.1, "ωB97M-V in C-PCM": 33.6}, "range_over_the_methods_kJ_per_mol": 44.3, "that_range_as_percent_of_ωB97M-V's_barrier": 112, "by_ωB97M-V_it_runs": "from intermediate 3, a side well that is reached more easily than that top, to saddle 2", "its_parts_by_ωB97M-V_kJ_per_mol": {"energy_in_a_vacuum": 15.5, "the_continuum": 35.0, "zero_point_energy": -7.4, "thermal_enthalpy": 0.9, "minus_T_times_entropy": -4.4}, "the_same_rise_by_the_structures'_B3LYP-D4_kJ_per_mol": 22.0}, "rates": [{"celsius": 25, "barrier_by_ωB97M-V_kJ_per_mol": 39.7, "log10_of_the_rate_per_second_with_1_mol_per_L_of_etchant": {"ωB97M-V": 5.8, "PBE0-D3(BJ)": 5.8, "r²SCAN-D4": 7.2, "LC-ωPBE-D3(BJ)": -0.5, "ωB97M-V in C-PCM": 6.9}}, {"celsius": 80, "barrier_by_ωB97M-V_kJ_per_mol": 43.6, "log10_of_the_rate_per_second_with_1_mol_per_L_of_etchant": {"ωB97M-V": 6.4, "PBE0-D3(BJ)": 5.3, "r²SCAN-D4": 6.5, "LC-ωPBE-D3(BJ)": 0.6, "ωB97M-V in C-PCM": 6.9}}], "another_path": {"mechanism": "oxidation in several steps", "points": ["the reactants' complex", "held point 1", "intermediate 1", {"point": "saddle 3", "what": "Between the two ends of its descents, Ge2–O7 forms, Ge2–O10 forms, Ge2–Si5 breaks, O6–O7 breaks and H21 moves from O10 to O6.", "unstable_mode_per_cm": "160i", "that_mode_mostly_changes": ["Ge2–Si5", "Si5–O7"], "free_energy_at_25_C_kJ_per_mol": {"ωB97M-V": 30.2, "PBE0-D3(BJ)": 31.1, "r²SCAN-D4": 17.4, "LC-ωPBE-D3(BJ)": 49.8, "ωB97M-V in C-PCM": 23.8}, "energy_without_thermal_terms_by_ωB97M-V_kJ_per_mol": -28.3, "centre": "Ge2", "centre's_charge": 0.28, "centre's_neighbours": [{"atoms": "Ge2–Si5", "group": "SiH₃(O), which leaves", "length_ang": 2.56, "bond_order": 0.62, "charge": 0.71}, {"atoms": "Ge2–F1", "group": "F", "length_ang": 1.874, "bond_order": 0.52, "charge": -0.64, "hydrogen_bonds_accepted": 0, "angle_from_the_leaving_atom": 108}, {"atoms": "Ge2–Si3", "group": "SiH₃", "length_ang": 2.416, "bond_order": 0.97, "charge": 0.38, "angle_from_the_leaving_atom": 114}, {"atoms": "Ge2–Si4", "group": "SiH₃", "length_ang": 2.411, "bond_order": 0.97, "charge": 0.4, "angle_from_the_leaving_atom": 124}, {"atoms": "Ge2–O7", "group": "O(O)(Si)", "length_ang": 2.547, "bond_order": 0.15, "charge": -0.58, "hydrogen_bonds_accepted": 0, "angle_from_the_leaving_atom": 41}], "other_changing_bonds": [{"atoms": "Si5–O7", "length_ang": 1.789, "bond_order": 0.51}, {"atoms": "O6–O7", "length_ang": 1.507, "bond_order": 0.91}]}, "the products' complex"], "barrier_at_25_C_kJ_per_mol": {"ωB97M-V": 40.6, "PBE0-D3(BJ)": 39.7, "r²SCAN-D4": 31.8, "LC-ωPBE-D3(BJ)": 53.0, "ωB97M-V in C-PCM": 35.9}}, "other_minima": [{"point": "intermediate 3", "what": "an adduct", "molecules": "GeSi₃H₁₀O₂F⁻ + 3 H₂O", "free_energy_at_25_C_kJ_per_mol": {"ωB97M-V": -10.4, "PBE0-D3(BJ)": -0.9, "r²SCAN-D4": -8.9, "LC-ωPBE-D3(BJ)": -3.3, "ωB97M-V in C-PCM": -12.1}, "energy_without_thermal_terms_by_ωB97M-V_kJ_per_mol": -83.5, "centre": "Ge2", "centre's_charge": 0.33, "centre's_neighbours": [{"atoms": "Ge2–Si5", "group": "SiH₃, which leaves", "length_ang": 2.389, "bond_order": 0.96, "charge": 0.45}, {"atoms": "Ge2–F1", "group": "F", "length_ang": 2.343, "bond_order": 0.16, "charge": -0.67, "hydrogen_bonds_accepted": 2, "angle_from_the_leaving_atom": 80}, {"atoms": "Ge2–Si3", "group": "SiH₃", "length_ang": 2.389, "bond_order": 0.96, "charge": 0.43, "angle_from_the_leaving_atom": 117}, {"atoms": "Ge2–Si4", "group": "SiH₃", "length_ang": 2.388, "bond_order": 0.96, "charge": 0.44, "angle_from_the_leaving_atom": 117}, {"atoms": "Ge2–O7", "group": "O(O)", "length_ang": 1.946, "bond_order": 0.55, "charge": -0.56, "hydrogen_bonds_accepted": 0, "angle_from_the_leaving_atom": 96}]}], "ways_into_side_wells": [{"from": "intermediate 1", "to": "intermediate 3", "point": "saddle 4", "what": "Between the two ends of its descents, Ge2–O6 forms and Si5–O6 breaks.", "unstable_mode_per_cm": "70i", "that_mode_mostly_changes": ["Ge2–O6", "Si5–O6"], "free_energy_at_25_C_kJ_per_mol": {"ωB97M-V": 24.5, "PBE0-D3(BJ)": 28.0, "r²SCAN-D4": 21.7, "LC-ωPBE-D3(BJ)": 33.3, "ωB97M-V in C-PCM": 15.2}, "energy_without_thermal_terms_by_ωB97M-V_kJ_per_mol": -52.0, "centre": "Ge2", "centre's_charge": 0.34, "centre's_neighbours": [{"atoms": "Ge2–Si5", "group": "SiH₃(O), which leaves", "length_ang": 2.381, "bond_order": 0.91, "charge": 0.56}, {"atoms": "Ge2–F1", "group": "F", "length_ang": 1.866, "bond_order": 0.52, "charge": -0.64, "hydrogen_bonds_accepted": 0, "angle_from_the_leaving_atom": 112}, {"atoms": "Ge2–Si3", "group": "SiH₃", "length_ang": 2.406, "bond_order": 0.97, "charge": 0.42, "angle_from_the_leaving_atom": 116}, {"atoms": "Ge2–Si4", "group": "SiH₃", "length_ang": 2.401, "bond_order": 0.97, "charge": 0.41, "angle_from_the_leaving_atom": 114}, {"atoms": "Ge2–O6", "group": "O(O)(Si)", "length_ang": 2.683, "bond_order": 0.12, "charge": -0.56, "hydrogen_bonds_accepted": 1, "angle_from_the_leaving_atom": 47}], "other_changing_bonds": [{"atoms": "Si5–O6", "length_ang": 2.043, "bond_order": 0.27}], "other_imaginary_modes_counted_as_real_per_cm": ["7i"]}], "net_reaction": {"about": "That bond's reaction with the neutral reagent, between separate molecules in the continuum with no explicit water, each at 1 mol/L but for water, which is pure. The path's own products may differ from these, as by taking up water. Against eight measured equilibria, ωB97M-V's net reactions are 28 kJ/mol (109%) too favourable for the four in which HF replaces a borate's OH, and 6 (47%) off on average for the rest.", "smiles": "OO + [F][Ge]([SiH3])([SiH3])[SiH3] >> O + [F][Ge]([SiH3])([SiH3])[O][SiH3]", "free_energy_at_25_C_kJ_per_mol": {"ωB97M-V": -439.1, "PBE0-D3(BJ)": -416.8, "r²SCAN-D4": -429.5, "LC-ωPBE-D3(BJ)": -431.5, "CCSD(T)": -445.9, "ωB97M-V in C-PCM": -438.6}, "energy_without_thermal_terms_by_ωB97M-V_kJ_per_mol": -454.3}, "other_saddles_or_held_points": {"about": "These are the structures' own B3LYP-D4 energies, with no thermal terms, above the reactants' complex. None is on the paths above.", "list": [{"between": ["the products' complex", "intermediate 2"], "is_a_saddle": true, "energy_kJ_per_mol": -6.6, "changing_bonds_ang": ["Ge–O 2.66", "O–O 1.62"]}, {"between": ["the products' complex", "an intermediate with the bond broken and nothing in its place"], "is_a_saddle": true, "energy_kJ_per_mol": 0.2, "changing_bonds_ang": ["Ge–O 2.63", "O–O 1.62"]}, {"between": ["the reactants' complex", "an adduct"], "is_a_saddle": true, "energy_kJ_per_mol": 1.0, "changing_bonds_ang": ["Ge–O 2.36", "O–H 1.27", "O–H 1.16"]}, {"between": ["the reactants' complex", "intermediate 3"], "is_a_saddle": true, "energy_kJ_per_mol": 9.3, "changing_bonds_ang": ["Ge–O 3.16"]}, {"between": ["the reactants' complex", "a side reaction's product"], "is_a_saddle": true, "energy_kJ_per_mol": 10.7, "changing_bonds_ang": ["Si–O 2.60"]}, {"between": ["an intermediate with the bond broken and nothing in its place", "a side reaction's product"], "is_a_saddle": true, "energy_kJ_per_mol": 16.3, "changing_bonds_ang": ["F–Ge 1.93", "Ge–Si 2.49", "Ge–H 2.33", "Si–H 1.57"]}, {"between": ["the products' complex", "intermediate 3"], "is_a_saddle": true, "energy_kJ_per_mol": 48.3, "changing_bonds_ang": ["Ge–Si 2.54", "Si–O 2.37", "O–O 1.65"]}]}, "starts_in_the_search": 15412, "series": ["Ge–SiH₃, with F or SiH₃ on the centre, in which what changes is the number of SiH₃ groups on the centre", "MF with three M′H₃ groups, one of which leaves, in which what changes is the elements M and M′", "Ge(SiH₃)₂F–SiH₃ with each etchant"], "structures_ang": {"the separate cluster": ["F 1.434 1.376 1.037", "Ge 0.258 0.251 0.186", "Si -0.240 -1.398 1.863", "Si 1.549 -0.556 -1.673", "Si -1.567 1.710 -0.377", "H -0.883 -0.749 3.033", "H 1.014 -2.068 2.290", "H -1.166 -2.399 1.275", "H 2.745 -1.278 -1.171", "H 0.705 -1.481 -2.471", "H 1.975 0.588 -2.517", "H -1.080 2.810 -1.246", "H -2.149 2.275 0.866", "H -2.597 0.920 -1.098"], "the reactants' complex": ["F -0.388 -0.035 -3.642", "Ge -0.323 0.546 -1.850", "Si 1.975 -0.018 -1.457", "Si -0.813 2.872 -2.119", "Si -2.030 -0.846 -0.911", "O 0.621 -0.625 1.902", "O 1.742 -0.118 2.690", "O -1.382 -0.915 3.600", "O 1.269 -3.088 1.235", "O -0.253 1.379 0.582", "H 2.521 0.650 -0.250", "H 2.763 0.414 -2.641", "H 2.126 -1.490 -1.309", "H -1.985 3.248 -1.287", "H -1.120 3.174 -3.542", "H 0.354 3.691 -1.702", "H -1.458 -1.747 0.119", "H -2.654 -1.673 -1.978", "H -3.079 -0.002 -0.284", "H 2.369 0.176 2.008", "H -1.340 -1.829 3.917", "H -0.599 -0.824 2.975", "H 1.672 -3.033 0.357", "H 1.030 -2.137 1.466", "H 0.083 0.589 1.146", "H -1.100 1.640 0.973"], "held point 1": ["F 0.560 -3.751 -0.843", "Ge 0.433 -1.948 -0.330", "Si -1.814 -1.932 0.506", "Si 2.208 -1.816 1.266", "Si 0.764 -0.941 -2.486", "O 0.623 1.502 -0.473", "O 0.451 0.491 0.569", "O -1.821 1.987 -1.122", "O -1.876 1.608 1.596", "O 1.115 3.683 0.867", "H -1.835 -1.594 1.952", "H -2.415 -3.279 0.322", "H -2.632 -0.938 -0.234", "H 3.224 -0.825 0.831", "H 1.681 -1.425 2.598", "H 2.874 -3.141 1.399", "H -0.367 -0.067 -2.877", "H 0.817 -2.071 -3.456", "H 2.047 -0.205 -2.584", "H -0.331 0.822 1.077", "H -2.181 1.208 -1.573", "H -0.833 1.770 -0.956", "H -2.045 1.822 0.645", "H -1.678 2.462 2.010", "H 2.077 3.749 0.954", "H 0.956 2.828 0.344"], "intermediate 1": ["F -1.578 3.962 -0.464", "Ge -0.602 2.666 0.521", "Si 1.539 3.835 0.523", "Si -1.362 3.329 2.743", "Si -0.998 0.130 -0.494", "O -1.171 -1.467 -1.265", "O -1.755 -2.427 -0.344", "O 2.071 -4.012 -1.262", "O 0.487 -2.675 -3.026", "O 0.422 -3.469 0.840", "H 1.470 5.277 0.908", "H 2.490 3.184 1.474", "H 2.202 3.799 -0.815", "H -1.286 4.795 3.022", "H -0.552 2.651 3.800", "H -2.782 2.936 2.992", "H -0.117 -0.264 0.632", "H -2.422 0.374 -0.169", "H -0.421 0.678 -1.746", "H -0.949 -2.822 0.098", "H 1.520 -3.591 -1.972", "H 2.086 -4.957 -1.477", "H -0.149 -2.236 -2.404", "H -0.061 -3.236 -3.595", "H 1.068 -3.685 0.118", "H 0.851 -2.772 1.361"], "saddle 1": ["F -1.492 1.133 -0.236", "Ge -0.160 0.302 -1.295", "Si -0.123 1.905 -3.116", "Si -1.454 -1.558 -2.151", "Si 2.203 -0.073 -0.423", "O 1.245 -0.251 1.059", "O 2.067 -0.365 2.299", "O -0.600 -2.139 1.744", "O 0.286 1.080 3.772", "O -1.907 0.260 2.331", "H 0.685 1.401 -4.261", "H -1.493 2.196 -3.622", "H 0.476 3.194 -2.674", "H -2.760 -1.126 -2.722", "H -0.695 -2.261 -3.222", "H -1.744 -2.554 -1.081", "H 2.729 1.322 -0.423", "H 2.374 -0.489 -1.890", "H 3.305 -0.960 0.097", "H 1.498 0.189 2.898", "H -1.003 -2.554 0.967", "H 0.094 -1.537 1.380", "H -0.538 0.858 3.266", "H 0.399 2.037 3.663", "H -1.586 -0.662 2.204", "H -1.807 0.651 1.437"], "intermediate 2": ["F 0.951 0.686 -1.350", "Ge 1.094 -0.935 -0.270", "Si 3.477 -1.251 -0.768", "Si 0.392 -2.400 -2.116", "Si 0.464 2.451 2.466", "O -1.043 2.263 1.719", "O -1.911 1.553 2.647", "O -1.449 1.812 -1.042", "O -3.068 -0.378 -0.883", "O -1.850 -0.827 1.543", "H 4.354 -0.308 -0.006", "H 3.925 -2.621 -0.363", "H 3.881 -1.090 -2.200", "H 1.067 -2.205 -3.438", "H -1.071 -2.261 -2.408", "H 0.584 -3.844 -1.767", "H 1.033 1.130 2.807", "H 0.311 3.280 3.683", "H 1.253 3.145 1.425", "H -1.920 0.624 2.239", "H -1.407 2.027 -0.088", "H -0.561 1.423 -1.224", "H -2.503 0.425 -1.030", "H -2.739 -1.032 -1.520", "H -2.347 -0.744 0.690", "H -0.916 -0.924 1.249"], "saddle 2": ["F 0.276 2.865 -0.507", "Ge 0.238 0.947 -0.886", "Si -2.168 0.730 -0.482", "Si 0.050 1.160 -3.325", "Si -0.797 -3.150 1.164", "O 0.787 -2.644 1.328", "O 0.765 -1.268 0.497", "O 2.862 -1.742 -1.276", "O 0.958 0.257 2.684", "O 0.429 2.900 2.161", "H -2.675 -0.599 -0.943", "H -2.489 0.796 0.977", "H -3.045 1.756 -1.128", "H 1.336 1.585 -3.957", "H -0.275 -0.171 -3.925", "H -0.982 2.116 -3.837", "H -1.735 -2.186 1.787", "H -0.846 -4.450 1.879", "H -1.156 -3.339 -0.261", "H 0.880 -0.639 1.274", "H 2.143 -1.516 -0.643", "H 2.920 -0.963 -1.850", "H 0.781 1.215 2.505", "H 1.842 0.231 3.080", "H -0.446 3.140 2.504", "H 0.347 2.969 1.180"], "the products' complex": ["F -1.959 1.685 -0.088", "Ge -0.751 -0.089 -0.279", "Si -2.005 -0.748 1.647", "Si -1.580 0.010 -2.521", "Si 1.755 -1.756 -1.339", "O 0.425 -1.619 -0.394", "O 1.288 -2.123 2.233", "O -0.368 3.707 -0.101", "O 0.696 1.008 0.032", "O 2.014 0.584 2.354", "H -3.448 -0.512 1.391", "H -1.823 -2.182 1.989", "H -1.581 0.081 2.805", "H -1.138 -1.147 -3.344", "H -3.065 0.020 -2.493", "H -1.105 1.261 -3.167", "H 1.919 -3.172 -1.763", "H 1.638 -0.912 -2.560", "H 2.992 -1.349 -0.620", "H -0.304 4.057 -1.002", "H 0.454 1.955 -0.019", "H 1.608 -1.206 2.386", "H 0.928 -2.073 1.321", "H 1.556 0.771 1.491", "H -1.102 3.034 -0.133", "H 2.956 0.715 2.170"], "saddle 3": ["F 2.585 -1.425 -2.563", "Ge 1.258 -1.123 -1.275", "Si -0.668 -2.024 -2.423", "Si 1.917 -2.737 0.390", "Si 1.131 1.402 -0.870", "O -0.738 1.309 1.241", "O 0.189 0.510 0.362", "O -2.810 1.203 -0.502", "O 0.177 3.568 2.580", "O -1.023 -0.651 3.180", "H -1.876 -1.806 -1.575", "H -0.891 -1.302 -3.707", "H -0.591 -3.478 -2.739", "H 2.239 -4.071 -0.191", "H 0.812 -2.918 1.371", "H 3.118 -2.278 1.142", "H 1.234 2.623 0.008", "H 2.492 1.572 -1.532", "H 0.177 1.769 -1.961", "H -2.524 1.665 -1.307", "H -0.965 0.079 2.521", "H -2.843 0.268 -0.765", "H -0.107 2.793 2.045", "H 0.832 4.011 2.020", "H -1.547 1.337 0.662", "H -1.579 -0.297 3.889"], "intermediate 3": ["F -0.784 -0.493 0.449", "Ge 0.191 0.013 -1.620", "Si 1.417 1.516 -0.225", "Si 0.732 -2.307 -1.460", "Si -2.084 0.563 -2.098", "O 2.304 0.183 -3.422", "O 0.875 0.464 -3.386", "O -2.064 1.265 1.973", "O 0.571 -1.279 2.508", "O -0.239 0.787 4.124", "H 0.489 2.455 0.455", "H 2.179 0.772 0.809", "H 2.383 2.323 -1.022", "H -0.506 -3.103 -1.252", "H 1.394 -2.803 -2.697", "H 1.646 -2.555 -0.315", "H -2.258 1.022 -3.503", "H -2.544 1.650 -1.196", "H -2.948 -0.627 -1.889", "H 0.222 -2.143 2.774", "H -1.518 1.200 2.784", "H 2.695 1.073 -3.375", "H 0.055 -1.028 1.690", "H -0.662 0.429 4.918", "H 0.078 -0.007 3.623", "H -1.623 0.631 1.354"], "saddle 4": ["F -0.087 -2.591 -2.989", "Ge -0.171 -1.225 -1.721", "Si 1.001 0.513 -2.904", "Si 1.184 -2.069 0.073", "Si -2.413 -0.728 -1.089", "O -1.227 0.358 0.171", "O -1.049 1.749 -0.218", "O 1.453 2.193 0.789", "O -1.287 0.137 2.774", "O 1.234 1.002 3.242", "H 1.954 -0.112 -3.863", "H 1.776 1.378 -1.980", "H 0.065 1.370 -3.679", "H 1.955 -0.959 0.689", "H 2.148 -3.093 -0.414", "H 0.341 -2.692 1.127", "H -2.890 -1.352 0.178", "H -3.173 -1.644 -2.063", "H -3.017 0.566 -1.511", "H -0.131 1.929 0.111", "H 2.081 1.681 0.256", "H 1.446 1.748 1.674", "H -1.322 0.246 1.770", "H -1.970 0.728 3.123", "H 0.308 0.656 3.137", "H 1.791 0.213 3.318"]}, "run_times": ["search by a learned potential (OrbMol-v2) plus a model of solvation, 3 runs (26 atoms): 353 to 564 s each on 32 vCPUs (AMD EPYC).", "convergence of saddles, with the descents to their ends, by B3LYP-D4 in C-PCM water, in PySCF, 26 runs (26 atoms): 56 to 2,640 s each on 8 vCPUs (AMD EPYC, Intel Xeon).", "relaxation of the lowest candidates by B3LYP-D4 in C-PCM water, in PySCF, 8 runs (15 to 26 atoms): 174 to 611 s each on 8 vCPUs (AMD EPYC, Intel Xeon).", "vibrations by B3LYP-D4 in C-PCM water, in PySCF, 13 runs (14 to 26 atoms): 138 to 1,287 s each on 16 vCPUs (AMD EPYC, Intel Xeon).", "def2-TZVPD single points in PySCF, in four functionals in SMD water, and in ωB97M-V also in C-PCM and a vacuum, 23 runs (3 to 26 atoms): 18 to 1,461 s each on 4 vCPUs (AMD EPYC, Intel Xeon).", "search by a learned potential (OrbMol-v2) plus a model of solvation, 4 runs (12 to 15 atoms): 89 to 329 s each on 16 vCPUs (AMD EPYC).", "relaxation of the lowest candidates by B3LYP-D4 in C-PCM water, in PySCF, 5 runs (3 to 14 atoms): 17 to 139 s each on 4 vCPUs (AMD EPYC).", "vibrations by B3LYP-D4 in C-PCM water, in PySCF, 4 runs (3 to 12 atoms): 7 to 170 s each on 4 vCPUs (AMD EPYC).", "search by a learned potential (OrbMol-v2) plus a model of solvation, with no result as it stopped with an error: 42 s on 16 vCPUs (Intel Xeon).", "search by a learned potential (OrbMol-v2) plus a model of solvation, 2 runs (3 to 4 atoms): 10 to 60 s each on 4 vCPUs (AMD EPYC)."]}